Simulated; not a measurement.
{"formula": "NiPd6Pt", "space_group": "P4/mmm", "property": "magnetic moments under pressure", "method": {"name": "r²SCAN, from cells of slightly less and more volume with the shape and atoms relaxed, at 0 K", "program": "dft", "known_error": "In our tests of r²SCAN on three strongly magnetic metals, the net moment's fall with pressure was within 12% of the measured one in two of them, but three times too small in YFe₂, and in 29 crystals whose d ln m/d ln V was 1 or more, another meta-GGA found no magnetic order in half, and typically differed by a factor of two in the rest."}, "notes": ["The values leave out spin–orbit coupling.", "The remaining notes are on the crystal's structure and ground state.", "r²SCAN can give a metal moments that are too large, or that the real one lacks, and can choose the wrong order."], "caution": "Some of these results are doubtful; see the notes after them.", "values": {"log_moment_slope_with_log_volume": 0.49, "hydrostatic_bulk_modulus_GPa": 195}, "structure": {"cell": {"a": 3.874, "c": 7.746}, "sites": [["Ni", "1a", 0, 0, 0], ["Pd", "1c", 0.5, 0.5, 0], ["Pd", "1d", 0.5, 0.5, 0.5], ["Pd", "4i", 0, 0.5, 0.2416], ["Pt", "1b", 0, 0, 0.5]], "relaxed_in": "r²SCAN", "starting_structure": "a calculated one from the Alexandria database"}, "ground_state": {"method": "r²SCAN", "program": "dft", "energy_above_hull_meV_per_atom": 37, "magnetic_order": "ferromagnetic"}, "notes_on_the_results": {"notes": ["With 2% less and more volume (steps of 0.02 in ln V), and the shape and atoms relaxed, in the same magnetic order, the pressure changes by +4.12 and −3.69 GPa, which is a bulk modulus of 195 GPa. Each 1% of volume changes a by 0.33% and c by 0.33%.", "The integral of the spin density's size, which is 0.49 μB per atom, changes by −1.03% when squeezed and by +0.92% when stretched, so d ln m/d ln V is 0.49. The net moment changes by −0.029 and +0.025 μB per formula unit.", "Its elastic constants didn't settle whether the structure is mechanically stable, and these results are for it with its symmetry kept."]}, "run_times": {"this_property": ["r²SCAN relaxation in a fixed cell, 7 runs (8 atoms, 810 k-points, spin-polarised): from 15 s (1 step) to 25 s (3 steps) on 16 vCPUs (AMD EPYC), summing to 2.2 min."]}}